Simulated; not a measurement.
{"material": "amorphous Si₇₉N₁₆H₅ at 2.418 g/cm³", "family": "covalent amorphous films", "design": {"base": "Si", "second": "H", "second_percent": 5, "third": "N", "third_percent": 16, "fourth": null, "fourth_percent": 0, "packing": 99}, "nominal_atomic_percent": {"H": 5.0, "N": 16.0, "Si": 79.0}, "method": "One cell of this glass, which learned potentials quenched from the melt and DFT then relaxed. One cell's values scatter about the glass's. Springs hindered gas molecules from forming while it was hot, and where there is Si they also hinder any O from bonding to C or H. The density is an input. So fast a quench leaves far more dangling bonds than a real film has, and the composition may really crystallise or unmix. VASP then calculated the cells in r²SCAN+rVV10 at one k-point, without spin. A cell counts as relaxed if no force is over 0.15 eV/Å. A learned potential proposes how the ions follow a strain or a field, and directions in which it slides are pinned. That can leave one cell's modulus a fifth too high. The moduli are Voigt's averages, an upper bound. Neighbours are counted within 0.4 Å of the sum of their covalent radii but not across four-membered rings, and their means are over the atoms other than hydrogen. The mean bond length averages each kind of bond's median, and leaves out bonds to hydrogen. The formation energy is from the elements' crystals and molecules, whose runs had their own cutoff and k-meshes, with no correction. The electrons' responses are plain r²SCAN's. The spectrum is of independent electrons on a finer mesh, with the empty bands raised by HSE06's shift. The index is at 633 nm, from ε∞ in a finite field, with that spectrum's dispersion. A defect's absorption can pull a cell's index below √ε∞.", "check_against_measurements": {"summary": "Against measurements on deposited films, at their measured densities, this method's mean error, and its root-mean-square error in a change, were: Young's modulus 15% high and 31% (9 cases, and 4 with no value); index 31% high and 76% (10 cases, and 7 with no value); dielectric constant κ 4% low and 23% (13 cases, and 1 with no value). Over amorphous materials of all sorts, they were 1% high and 2% for 50 bond lengths, and 1% high and 13% for 53 coordination numbers. The index did no better than predicting no change. No formation energy or thermal conductivity was compared.", "properties": {"Young's modulus": {"bar": "missed, with an error in a change of 31%, against a bar of 22% and 143% for predicting no change", "least_change_taken_as_resolved": "37%"}, "dielectric constant κ": {"bar": "missed, with an error in a change of 23%, against a bar of 15% and 40% for predicting no change", "least_change_taken_as_resolved": "27%"}, "mean bond length": {"bar": "missed, with an error in a change of 2.7% among films, against a bar of 2% and 22% for predicting no change", "least_change_taken_as_resolved": "4%"}, "mean coordination number": {"bar": "missed, with an error in a change of 13% (15% among films), against a bar of 10% and 69% for predicting no change", "least_change_taken_as_resolved": "17%"}}, "failed": {"refractive index": "an error in a change of 76%, against a bar of 3.5% and 18% for predicting no change"}}, "atoms_in_the_cell": {"H": 5, "N": 17, "Si": 83}, "density_g_per_cm3": 2.418, "youngs_modulus_gpa": 124.685, "mean_coordination": 3.82, "mean_bond_length_angstrom": 2.203, "formation_energy_ev_per_atom": -0.053, "pressure_gpa": -0.615, "bulk_modulus_gpa": 79.995, "shear_modulus_gpa": 50.267, "failures": [], "structure_from_the_learned_potential": {"cubic_cell_side_angstrom": 12.091, "positions_angstrom": {"H": [[11.398, 4.777, 3.534], [6.397, 7.168, 12.045], [0.99, 3.071, 2.405], [6.7, 6.718, 9.624], [1.265, 0.851, 2.441]], "N": [[9.577, 0.504, 7.796], [3.587, 11.857, 2.118], [3.259, 4.254, 2.693], [10.983, 0.331, 5.206], [4.276, 5.771, 0.513], [2.023, 3.525, 5.461], [2.964, 2.158, 0.843], [2.307, 2.734, 10.17], [8.376, 1.311, 5.418], [2.596, 5.654, 10.431], [2.941, 1.251, 4.404], [1.65, 4.473, 0.294], [9.305, 10.491, 5.885], [4.718, 3.588, 4.944], [0.123, 4.722, 9.893], [1.35, 11.093, 4.089], [11.464, 8.819, 6.969]], "Si": [[7.035, 8.041, 3.593], [1.986, 9.667, 4.899], [10.901, 10.052, 10.01], [4.444, 1.349, 7.431], [5.603, 10.857, 11.514], [1.036, 0.815, 7.497], [3.212, 4.33, 4.475], [8.195, 0.292, 8.921], [10.788, 11.191, 1.83], [6.164, 6.161, 6.581], [6.601, 1.899, 8.221], [4.7, 5.102, 2.056], [8.59, 1.112, 11.244], [9.514, 0.124, 6.077], [4.991, 7.029, 3.446], [6.711, 11.415, 2.589], [7.801, 9.736, 6.319], [1.563, 1.856, 5.302], [9.845, 6.284, 5.626], [7.731, 2.662, 6.365], [10.762, 4.086, 10.675], [6.898, 3.766, 9.57], [1.795, 6.558, 7.456], [4.001, 8.32, 10.255], [8.778, 9.052, 10.089], [8.175, 6.099, 0.412], [4.467, 7.508, 5.687], [7.887, 7.479, 5.722], [6.328, 4.208, 5.239], [2.15, 3.47, 1.597], [4.025, 8.462, 1.931], [6.909, 2.75, 11.665], [9.351, 4.348, 6.87], [8.295, 6.748, 10.218], [10.289, 4.318, 2.639], [1.793, 7.809, 1.266], [5.698, 5.641, 8.82], [10.993, 1.405, 8.325], [11.414, 1.953, 4.699], [1.418, 4.109, 7.012], [5.226, 10.056, 9.351], [2.982, 1.546, 11.28], [2.625, 5.903, 0.075], [8.049, 4.208, 3.462], [10.728, 9.515, 5.503], [8.271, 1.886, 3.74], [10.364, 1.949, 2.574], [4.004, 11.105, 7.673], [4.251, 9.861, 5.612], [2.523, 6.443, 5.18], [2.452, 2.429, 8.419], [0.142, 8.241, 10.527], [11.306, 3.198, 6.804], [0.126, 6.34, 9.128], [8.582, 11.627, 1.035], [4.933, 7.366, 0.113], [10.396, 8.74, 1.954], [6.354, 10.116, 4.506], [2.309, 0.15, 3.209], [3.468, 6.385, 9.13], [4.503, 1.801, 5.039], [11.69, 11.184, 4.196], [10.791, 1.699, 10.706], [7.413, 10.173, 8.588], [10.41, 5.365, 0.559], [1.79, 10.918, 8.446], [11.603, 7.395, 0.519], [1.122, 9.032, 7.119], [11.626, 11.692, 11.61], [4.688, 10.614, 1.607], [2.116, 9.23, 11.34], [10.875, 7.246, 7.434], [7.684, 9.808, 12.03], [6.885, 4.292, 1.415], [1.247, 7.755, 3.711], [5.295, 1.071, 11.483], [1.625, 4.25, 10.65], [4.336, 1.265, 1.502], [1.771, 11.508, 10.844], [10.955, 7.716, 4.027], [9.012, 4.765, 9.182], [5.975, 1.389, 3.246], [8.179, 8.166, 1.558]]}}, "structure_relaxed_by_dft": {"cubic_cell_side_angstrom": 12.091, "positions_angstrom": {"H": [[11.437, 4.789, 3.494], [6.374, 7.228, 0.056], [0.977, 3.046, 2.432], [6.65, 6.749, 9.632], [1.264, 0.83, 2.421]], "N": [[9.567, 0.526, 7.803], [3.593, 11.843, 2.137], [3.251, 4.238, 2.68], [10.996, 0.345, 5.234], [4.265, 5.751, 0.502], [2.044, 3.545, 5.483], [2.976, 2.15, 0.85], [2.314, 2.707, 10.174], [8.38, 1.324, 5.42], [2.594, 5.633, 10.438], [2.929, 1.276, 4.391], [1.649, 4.449, 0.293], [9.317, 10.494, 5.889], [4.717, 3.592, 4.913], [0.124, 4.72, 9.878], [1.343, 11.088, 4.089], [11.498, 8.776, 6.967]], "Si": [[7.018, 8.046, 3.582], [1.989, 9.653, 4.882], [10.899, 10.136, 9.948], [4.436, 1.351, 7.434], [5.607, 10.839, 11.516], [1.03, 0.807, 7.479], [3.207, 4.34, 4.46], [8.2, 0.281, 8.941], [10.827, 11.345, 1.884], [6.14, 6.181, 6.58], [6.586, 1.876, 8.25], [4.696, 5.069, 2.043], [8.623, 1.106, 11.242], [9.514, 0.14, 6.088], [4.987, 6.987, 3.453], [6.715, 11.435, 2.546], [7.788, 9.76, 6.312], [1.559, 1.882, 5.293], [9.799, 6.281, 5.599], [7.712, 2.658, 6.385], [10.756, 4.064, 10.646], [6.864, 3.756, 9.603], [1.794, 6.557, 7.455], [4.038, 8.315, 10.236], [8.801, 9.041, 10.083], [8.187, 6.063, 0.432], [4.447, 7.526, 5.678], [7.869, 7.497, 5.72], [6.32, 4.206, 5.254], [2.131, 3.443, 1.6], [4.005, 8.454, 1.979], [6.923, 2.731, 11.692], [9.323, 4.357, 6.88], [8.227, 6.737, 10.239], [10.319, 4.309, 2.616], [1.812, 7.851, 1.209], [5.661, 5.609, 8.8], [11.017, 1.4, 8.326], [11.409, 1.979, 4.736], [1.437, 4.131, 7.037], [5.246, 10.067, 9.34], [2.996, 1.518, 11.291], [2.603, 5.896, 0.075], [8.079, 4.237, 3.487], [10.731, 9.509, 5.522], [8.256, 1.922, 3.738], [10.347, 1.917, 2.585], [4.018, 11.106, 7.663], [4.261, 9.879, 5.585], [2.505, 6.456, 5.114], [2.459, 2.419, 8.42], [0.109, 8.296, 10.511], [11.298, 3.229, 6.843], [0.144, 6.353, 9.168], [8.612, 11.613, 1.025], [4.906, 7.369, 0.136], [10.4, 8.773, 1.941], [6.365, 10.134, 4.459], [2.305, 0.147, 3.211], [3.454, 6.368, 9.141], [4.493, 1.803, 5.045], [11.677, 11.199, 4.202], [10.831, 1.688, 10.706], [7.425, 10.154, 8.587], [10.428, 5.341, 0.531], [1.8, 10.928, 8.421], [11.595, 7.407, 0.497], [1.166, 9.031, 7.124], [11.653, 11.681, 11.65], [4.677, 10.6, 1.602], [2.126, 9.201, 11.297], [10.948, 7.182, 7.396], [7.696, 9.786, 12.027], [6.895, 4.271, 1.438], [1.224, 7.755, 3.694], [5.307, 1.051, 11.519], [1.625, 4.226, 10.649], [4.345, 1.269, 1.54], [1.792, 11.49, 10.826], [10.929, 7.738, 3.999], [8.97, 4.768, 9.187], [5.977, 1.395, 3.262], [8.183, 8.14, 1.564]]}}, "run_times": ["melt and quenches on learned NEPs in LAMMPS, and an anneal on PET-MAD-S 1.6, 6 runs (104 to 105 atoms): 4,062 to 5,066 s each on 4 vCPUs (AMD EPYC).", "r²SCAN+rVV10 relaxation in VASP, 6 runs (104 to 105 atoms): 424 to 1,007 s each on 16 vCPUs (AMD EPYC, Intel Xeon).", "r²SCAN response to a field in VASP, 3 runs (104 to 105 atoms): 1,109 to 3,440 s each on 16 vCPUs (AMD EPYC, Intel Xeon).", "r²SCAN+rVV10 force constants in VASP, 3 runs (104 to 105 atoms): 529 to 1,069 s each on 16 vCPUs (AMD EPYC, Intel Xeon).", "r²SCAN+rVV10 elastic constants in VASP, 6 runs (104 to 105 atoms): 894 to 1,395 s each on 16 vCPUs (AMD EPYC, Intel Xeon).", "HSE06 levels in VASP, 4 runs (104 to 105 atoms): 100 to 138 s each on 16 vCPUs (AMD EPYC, Intel Xeon).", "r²SCAN optical spectrum in VASP, 4 runs (104 to 105 atoms): 649 to 1,624 s each on 16 vCPUs (AMD EPYC).", "r²SCAN response to a field in VASP, with no result: 56 s on 16 vCPUs (Intel Xeon)."]}